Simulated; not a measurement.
{"formula": "VWRhIr", "space_group": "I-4m2", "property": "orbital make-up of the electronic states", "method": {"name": "r²SCAN, with Löwdin's projections of the states", "program": "our DFT code", "known_error": "In our tests on 61 crystals, our DFT code and VASP agreed within 0.05 eV on a centre and 1 point on a share nine times in ten, but another choice of orbitals often changes a share by 10 to 60% of itself, and typically moves a centre by 0.1 eV, or by 0.3 for an early metal's d and 0.7 for a metal's p."}, "notes": ["Our DFT code projects the states on free atoms' orbitals, made orthogonal by Löwdin's method, and our own script averages over energy, so counts and shares are approximate.", "A shell's centre is the mean energy of the middle 80% of its filled states, over all its element's atoms, and its marks are the means around their 10% and 90% points. Its count includes its share of the bonds, so a formally empty shell has one too.", "Energies are from the Fermi level, and states are counted down to −12 eV, or −17 for V 3d and W 5d. A shell may have gaps between its marks, so its centre is a mean and needn't be a level. Weight in a distant band can pull a mark far out, and the centre too.", "Densities of states are of both spins, and are converged to about 5%, except beside narrow peaks and in dips. Those at the Fermi level are averaged over about 0.1 eV, so beside a steep edge they take in its tail.", "The rest of the states lies in shells that aren't named, such as most elements' outer s, or in no orbital, as between the atoms. Most metals' empty p shells aren't projected on, so their neighbours' counts and shares take in part of that weight.", "These states are calculated without spin–orbit coupling, which would split Ir 5d and W 5d."], "values": {"filled_shells": {"V 3d": {"electrons_per_atom": 3.8, "centre_eV": -1.93, "lower_mark_eV": -5.1, "upper_mark_eV": -0.3}, "W 5d": {"electrons_per_atom": 4.9, "centre_eV": -3.05, "lower_mark_eV": -5.6, "upper_mark_eV": -0.6}, "Rh 4d": {"electrons_per_atom": 8.2, "centre_eV": -3.27, "lower_mark_eV": -5.5, "upper_mark_eV": -1.1}, "Ir 5d": {"electrons_per_atom": 7.9, "centre_eV": -3.62, "lower_mark_eV": -5.6, "upper_mark_eV": -1.2}}, "states_at_the_fermi_level_per_eV_per_atom": 0.73, "mean_states_per_eV_per_atom_in_ranges_from_the_fermi_level": {"−1.5 to 0 eV": 1.05, "−0.3 to 0 eV": 0.81, "0 to 0.3 eV": 0.64, "0 to 1.5 eV": 0.83}, "shares_at_the_fermi_level_percent": {"V 3d": 42, "W 5d": 23, "Ir 5d": 13, "Rh 4d": 11, "the rest": 11}, "states_at_the_fermi_level_per_eV_per_atom_of_its_element": {"V 3d": 1.24, "W 5d": 0.68, "Rh 4d": 0.32, "Ir 5d": 0.37}}, "structure": {"cell": {"a": 3.864, "c": 7.582}, "sites": [["V", "2a", 0, 0, 0], ["W", "2b", 0, 0, 0.5], ["Rh", "2c", 0, 0.5, 0.25], ["Ir", "2d", 0, 0.5, 0.75]], "relaxed_in": "r²SCAN", "starting_structure": "a calculated one from the Alexandria database"}, "ground_state": {"method": "r²SCAN", "program": "our DFT code", "energy_above_hull_meV_per_atom": 39, "magnetic_order": "none"}, "notes_on_the_results": {"notes": ["Within 1.5 eV of the Fermi level the density of states, per eV and atom and averaged over about 0.1 eV, is highest (1.42) at +1.35 eV. Within 1.5 eV of the Fermi level it is lowest (0.47) at +0.55 eV."]}, "run_times": {"this_property": ["Our DFT code, r²SCAN single point with density of states (4 atoms, 10×10×10 k-mesh, 19×19×19 k-mesh for the density of states): 46 s on 4 vCPUs (AMD EPYC)."]}}